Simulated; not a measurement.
{"formula": "FeTi3Sn2(PO4)6", "space_group": "P1", "property": "electric field gradients and quadrupole couplings", "method": {"name": "r²SCAN+U (U = 2.5 eV on Fe and 1.4 eV on Ti)", "program": "dft", "known_error": "In our tests on 74 crystals, none a known magnet or with a U, 83 quadrupole couplings lay typically 10% from the measured ones, but small ones can be far off, and in four salts with nearly degenerate d orbitals Fe's Mössbauer splittings were mostly 1.6 to 3 times too large."}, "notes": ["The gradients are for atoms at rest. Vzz is the tensor's principal value of largest size. A coupling is the size of eQVzz/h, for the isotope's tabulated quadrupole moment Q (Stone, IAEA, INDC(NDS)-0833, 2021). A site's number counts its element's sites in the structure's order.", "Spin–orbit coupling is left out, which can move the gradients at and beside Sn. In our tests it moved some heavy elements' by next to nothing, and Bi's in Bi₂Se₃ by over half.", "The gradients are those of the magnetic state, whose order, uneven filling of the orbitals or slight distortion can give a site a gradient or an asymmetry that the structure's symmetry forbids. Where it makes a site's atoms differ, the largest is given. An NQR line leaves out the hyperfine field of that order, which would split it.", "The remaining notes are on the crystal's structure and ground state.", "In our tests on oxides, the gap in r²SCAN with a U missed measured ones by 0.5 eV on average, and was about as often too wide as too narrow.", "r²SCAN+U can choose the wrong magnetic order, or give one to a crystal that really has none.", "With a U, an order of the d orbitals can distort a crystal far more than it really does."], "caution": "Some of these results are doubtful; see the notes after them.", "structure": {"cell": {"a": 8.374, "b": 8.376, "c": 9.143, "alpha": 90.04, "beta": 117.13, "gamma": 119.96}, "sites": [["Fe", "1a", 0, 0, 0], ["Ti", "1a", 0.0244, 0.5127, 0.5374], ["Ti", "1a", 0.6107, 0.3056, 0.9181], ["Ti", "1a", 0.6307, 0.8163, 0.4467], ["Sn", "1a", 0.2641, 0.1332, 0.3976], ["Sn", "1a", 0.3534, 0.6774, 0.029], ["P", "1a", 0.1038, 0.4172, 0.2267], ["P", "1a", 0.1111, 0.2061, 0.733], ["P", "1a", 0.5246, 0.9062, 0.7315], ["P", "1a", 0.5404, 0.1235, 0.2286], ["P", "1a", 0.8099, 0.6882, 0.2271], ["P", "1a", 0.8231, 0.619, 0.732], ["O", "1a", 0.0037, 0.8024, 0.8784], ["O", "1a", 0.0697, 0.2033, 0.8771], ["O", "1a", 0.0732, 0.2189, 0.2056], ["O", "1a", 0.1226, 0.4769, 0.3932], ["O", "1a", 0.1492, 0.3889, 0.6796], ["O", "1a", 0.2884, 0.7614, 0.6778], ["O", "1a", 0.307, 0.1973, 0.7811], ["O", "1a", 0.3255, 0.571, 0.2466], ["O", "1a", 0.3526, 0.134, 0.2082], ["O", "1a", 0.4916, 0.9212, 0.2475], ["O", "1a", 0.5366, 0.8866, 0.5662], ["O", "1a", 0.5582, 0.1425, 0.0705], ["O", "1a", 0.58, 0.1105, 0.7791], ["O", "1a", 0.6529, 0.5133, 0.0686], ["O", "1a", 0.6648, 0.4687, 0.7775], ["O", "1a", 0.6712, 0.8683, 0.8753], ["O", "1a", 0.6763, 0.7564, 0.2475], ["O", "1a", 0.6805, 0.6532, 0.5678], ["O", "1a", 0.7479, 0.2698, 0.3948], ["O", "1a", 0.9143, 0.0292, 0.5682], ["O", "1a", 0.9146, 0.6453, 0.3926], ["O", "1a", 0.9172, 0.5303, 0.6791], ["O", "1a", 0.9271, 0.4163, 0.0689], ["O", "1a", 0.9876, 0.8561, 0.2067]], "relaxed_in": "r²SCAN+U (U = 2.5 eV on Fe and 1.4 eV on Ti)", "starting_structure": "a calculated one from the Materials Project"}, "values": {"sites": {"Fe": {"Vzz_1e21_V_per_m2": 17.8, "asymmetry": 0.69}, "Ti1": {"Vzz_1e21_V_per_m2": -0.21, "asymmetry": 0.57, "Vzz_axis": "at 13° to its shortest bond (to O)", "isotope": "49Ti", "quadrupole_coupling_size_MHz": 1.27, "highest_NQR_line_MHz": 0.263}, "Ti2": {"Vzz_1e21_V_per_m2": 0.23, "asymmetry": 0.33, "Vzz_axis": "towards a neighbouring O", "isotope": "49Ti", "quadrupole_coupling_size_MHz": 1.36, "highest_NQR_line_MHz": 0.288}, "Ti3": {"Vzz_1e21_V_per_m2": -0.64, "asymmetry": 0.63, "Vzz_axis": "at 54° to its shortest bond (to O)", "isotope": "49Ti", "quadrupole_coupling_size_MHz": 3.8, "highest_NQR_line_MHz": 0.78}, "Sn1": {"Vzz_1e21_V_per_m2": -23.3, "asymmetry": 0.02}, "Sn2": {"Vzz_1e21_V_per_m2": -22.0, "asymmetry": 0.01}, "P1": {"Vzz_1e21_V_per_m2": 1.58, "asymmetry": 0.38}, "P2": {"Vzz_1e21_V_per_m2": -2.92, "asymmetry": 0.93}, "P3": {"Vzz_1e21_V_per_m2": -3.18, "asymmetry": 0.83}, "P4": {"Vzz_1e21_V_per_m2": 1.62, "asymmetry": 0.28}, "P5": {"Vzz_1e21_V_per_m2": 1.65, "asymmetry": 0.33}, "P6": {"Vzz_1e21_V_per_m2": -2.9, "asymmetry": 0.94}, "O1": {"Vzz_1e21_V_per_m2": 8.47, "asymmetry": 0.28, "isotope": "17O", "quadrupole_coupling_size_MHz": 5.24, "highest_NQR_line_MHz": 1.55}, "O2": {"Vzz_1e21_V_per_m2": 8.45, "asymmetry": 0.33, "isotope": "17O", "quadrupole_coupling_size_MHz": 5.23, "highest_NQR_line_MHz": 1.54}, "O3": {"Vzz_1e21_V_per_m2": 9.44, "asymmetry": 0.57, "isotope": "17O", "quadrupole_coupling_size_MHz": 5.84, "highest_NQR_line_MHz": 1.66}, "O4": {"Vzz_1e21_V_per_m2": 9.61, "asymmetry": 0.14, "isotope": "17O", "quadrupole_coupling_size_MHz": 5.95, "highest_NQR_line_MHz": 1.78}, "O5": {"Vzz_1e21_V_per_m2": 9.31, "asymmetry": 0.2, "isotope": "17O", "quadrupole_coupling_size_MHz": 5.77, "highest_NQR_line_MHz": 1.72}, "O6": {"Vzz_1e21_V_per_m2": 9.26, "asymmetry": 0.2, "isotope": "17O", "quadrupole_coupling_size_MHz": 5.73, "highest_NQR_line_MHz": 1.71}, "O7": {"Vzz_1e21_V_per_m2": 9.63, "asymmetry": 0.14, "isotope": "17O", "quadrupole_coupling_size_MHz": 5.96, "highest_NQR_line_MHz": 1.78}, "O8": {"Vzz_1e21_V_per_m2": 8.89, "asymmetry": 0.79, "isotope": "17O", "quadrupole_coupling_size_MHz": 5.5, "highest_NQR_line_MHz": 1.51}, "O9": {"Vzz_1e21_V_per_m2": 9.37, "asymmetry": 0.55, "isotope": "17O", "quadrupole_coupling_size_MHz": 5.8, "highest_NQR_line_MHz": 1.65}, "O10": {"Vzz_1e21_V_per_m2": 8.86, "asymmetry": 0.8, "isotope": "17O", "quadrupole_coupling_size_MHz": 5.48, "highest_NQR_line_MHz": 1.5}, "O11": {"Vzz_1e21_V_per_m2": 9.36, "asymmetry": 0.06, "isotope": "17O", "quadrupole_coupling_size_MHz": 5.79, "highest_NQR_line_MHz": 1.74}, "O12": {"Vzz_1e21_V_per_m2": 9.59, "asymmetry": 0.21, "isotope": "17O", "quadrupole_coupling_size_MHz": 5.94, "highest_NQR_line_MHz": 1.77}, "O13": {"Vzz_1e21_V_per_m2": 9.57, "asymmetry": 0.14, "isotope": "17O", "quadrupole_coupling_size_MHz": 5.93, "highest_NQR_line_MHz": 1.77}, "O14": {"Vzz_1e21_V_per_m2": 9.61, "asymmetry": 0.21, "isotope": "17O", "quadrupole_coupling_size_MHz": 5.95, "highest_NQR_line_MHz": 1.77}, "O15": {"Vzz_1e21_V_per_m2": 9.55, "asymmetry": 0.16, "isotope": "17O", "quadrupole_coupling_size_MHz": 5.91, "highest_NQR_line_MHz": 1.76}, "O16": {"Vzz_1e21_V_per_m2": 8.27, "asymmetry": 0.3, "isotope": "17O", "quadrupole_coupling_size_MHz": 5.12, "highest_NQR_line_MHz": 1.51}, "O17": {"Vzz_1e21_V_per_m2": 8.85, "asymmetry": 0.8, "isotope": "17O", "quadrupole_coupling_size_MHz": 5.48, "highest_NQR_line_MHz": 1.5}, "O18": {"Vzz_1e21_V_per_m2": 9.44, "asymmetry": 0.06, "isotope": "17O", "quadrupole_coupling_size_MHz": 5.84, "highest_NQR_line_MHz": 1.75}, "O19": {"Vzz_1e21_V_per_m2": 9.57, "asymmetry": 0.15, "isotope": "17O", "quadrupole_coupling_size_MHz": 5.92, "highest_NQR_line_MHz": 1.77}, "O20": {"Vzz_1e21_V_per_m2": 9.44, "asymmetry": 0.06, "isotope": "17O", "quadrupole_coupling_size_MHz": 5.84, "highest_NQR_line_MHz": 1.75}, "O21": {"Vzz_1e21_V_per_m2": 9.62, "asymmetry": 0.14, "isotope": "17O", "quadrupole_coupling_size_MHz": 5.95, "highest_NQR_line_MHz": 1.78}, "O22": {"Vzz_1e21_V_per_m2": 9.32, "asymmetry": 0.21, "isotope": "17O", "quadrupole_coupling_size_MHz": 5.77, "highest_NQR_line_MHz": 1.72}, "O23": {"Vzz_1e21_V_per_m2": 9.66, "asymmetry": 0.21, "isotope": "17O", "quadrupole_coupling_size_MHz": 5.98, "highest_NQR_line_MHz": 1.78}, "O24": {"Vzz_1e21_V_per_m2": 9.44, "asymmetry": 0.56, "isotope": "17O", "quadrupole_coupling_size_MHz": 5.84, "highest_NQR_line_MHz": 1.66}}}, "ground_state": {"method": "r²SCAN+U", "program": "dft", "energy_above_hull_meV_per_atom": 5, "magnetic_order": "ferromagnetic", "kind_of_order_is_decided_in_this_method": false}, "notes_on_the_results": {"notes": ["Where the asymmetry is near 1, Vzz's sign and axis say little.", "The remaining notes are on the crystal's structure and ground state.", "The crystal's structure is within 0.1 Å of space group R3.", "The crystal's relaxation began in space group R3 with 36 atoms in the primitive cell, and didn't keep that symmetry.", "The magnetic order is undecided, since the lowest states are too close to rank with confidence. The spins lie 8.4 Å or more apart and hardly couple, so they would be paramagnetic at all but the lowest temperatures.", "The electrons with a U may settle in several states, and this is the lowest that a search found in this cell."]}, "run_times": {"this_property": ["r²SCAN+U single point with electric field gradients (36 atoms, 80 k-points, spin-polarised): 2.9 min on 16 vCPUs (AMD EPYC)."]}}